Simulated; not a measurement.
{"material": "amorphous C₅₈H₃₂Si₁₀ at 2.470 g/cm³", "nominal_atomic_percent": {"C": 58.0, "H": 32.0, "Si": 10.0}, "how_its_cells_were_made": "Learned potentials (NEPs) cooled 6 melts of about 130 atoms (starting temperature 4000 K) at 8.8 K/ps, at the stated density. Of several coolings of each, the amorphous one of lowest energy was annealed by the learned potential PET-MAD. The amorphous ones were 5 from NEP89. VASP, in r²SCAN+rVV10 without spin, then relaxed each glass's atoms at 0 K. Springs hindered gas molecules from forming while it was hot. The density is an input. So fast a quench leaves far more dangling bonds than a real film has, and the composition may really crystallise or unmix.", "remarks": ["Some of these results are doubtful; see the notes after them."], "cell": "Number 5 of 5. One cell's values scatter about the glass's.", "atoms_in_the_cell": {"C": 76, "H": 42, "Si": 13}, "structure": {"method": "A learned potential's quench, last relaxed in r²SCAN+rVV10 by our DFT code.", "cubic_cell_side_angstrom": 9.61, "positions_angstrom": {"C": [[3.02, 7.34, 7.31], [6.37, 7.46, 3.45], [6.73, 1.36, 6.57], [7.08, 0.59, 2.23], [6.83, 2.08, 0.33], [8.46, 0.33, 1.53], [7.14, 0.89, 3.71], [7.41, 2.75, 6.33], [4.34, 4.41, 5.04], [8.58, 2.13, 8.39], [0.97, 7.6, 5.02], [6.35, 3.32, 9.53], [0.29, 4.25, 8.98], [0.48, 6.65, 7.3], [2.36, 8.62, 7.78], [0.35, 7.83, 6.39], [1.89, 2.62, 1.0], [1.27, 3.09, 9.3], [9.02, 5.57, 7.01], [2.26, 1.32, 5.43], [1.94, 6.25, 7.36], [4.1, 7.01, 8.32], [2.43, 4.96, 6.66], [6.48, 0.91, 7.94], [7.43, 2.38, 3.87], [3.6, 2.61, 3.69], [8.18, 0.03, 0.01], [8.55, 8.36, 6.28], [9.2, 5.01, 0.35], [7.44, 7.64, 5.62], [2.23, 2.02, 4.04], [9.39, 1.52, 1.57], [8.01, 3.26, 7.65], [1.32, 3.28, 4.11], [5.56, 9.47, 8.22], [0.34, 0.19, 7.89], [0.16, 1.6, 7.65], [3.56, 4.14, 3.8], [9.6, 4.86, 1.75], [7.54, 1.24, 8.95], [8.34, 4.77, 2.56], [1.22, 9.06, 6.93], [9.36, 9.13, 8.89], [1.05, 9.48, 3.35], [3.14, 1.89, 6.47], [1.83, 1.0, 2.92], [1.42, 2.17, 8.25], [2.77, 1.64, 7.92], [8.24, 2.68, 5.1], [7.55, 7.62, 4.18], [4.77, 4.96, 7.37], [3.87, 4.87, 6.29], [3.42, 4.85, 9.51], [1.16, 1.66, 1.75], [4.44, 5.59, 8.66], [2.97, 0.24, 8.5], [6.8, 3.86, 8.33], [0.28, 6.71, 4.04], [6.48, 1.73, 1.58], [4.0, 3.73, 0.61], [9.24, 4.2, 7.59], [5.42, 3.81, 0.99], [5.55, 2.75, 2.21], [4.32, 9.61, 9.17], [5.98, 4.36, 7.25], [6.35, 3.74, 6.06], [1.18, 8.99, 4.58], [2.12, 4.56, 3.79], [8.74, 7.44, 3.4], [1.62, 0.16, 5.66], [5.61, 3.82, 4.91], [4.11, 2.15, 2.35], [6.22, 3.29, 3.59], [5.09, 7.29, 4.22], [3.27, 2.8, 1.27], [4.72, 7.0, 1.49]], "H": [[7.42, 0.65, 6.12], [4.13, 1.45, 6.31], [6.22, 0.58, 4.2], [0.32, 3.68, 6.92], [8.14, 2.55, 3.06], [6.59, 4.25, 3.26], [3.29, 2.94, 6.34], [9.53, 5.83, 4.56], [4.52, 0.83, 0.23], [0.53, 3.9, 1.8], [2.03, 5.23, 4.63], [8.66, 9.32, 5.77], [4.09, 0.26, 4.19], [1.72, 4.52, 5.98], [4.12, 4.58, 2.97], [3.48, 2.25, 8.48], [4.95, 8.12, 4.93], [3.44, 7.4, 6.3], [7.19, 6.65, 6.01], [0.45, 3.12, 3.48], [5.2, 9.06, 7.27], [4.31, 2.23, 4.42], [8.5, 4.53, 3.6], [2.32, 0.32, 9.38], [0.95, 3.34, 5.13], [8.72, 3.65, 5.0], [7.74, 4.01, 2.08], [5.04, 7.4, 7.93], [1.98, 7.2, 5.2], [1.84, 8.18, 8.64], [8.98, 2.55, 9.28], [3.05, 5.55, 0.67], [5.82, 1.29, 5.97], [8.18, 8.59, 7.27], [9.03, 1.93, 5.12], [7.96, 0.33, 4.14], [8.06, 5.95, 7.39], [8.83, 5.43, 5.95], [5.08, 6.37, 4.81], [6.53, 8.21, 5.85], [8.94, 2.39, 1.14], [0.11, 1.76, 6.58]], "Si": [[5.85, 8.54, 1.9], [3.69, 7.41, 2.96], [2.03, 4.72, 8.42], [7.75, 6.18, 0.07], [3.76, 7.93, 0.28], [6.82, 8.37, 9.39], [0.08, 7.31, 9.04], [5.58, 5.69, 0.57], [7.56, 6.45, 2.34], [9.57, 8.61, 2.23], [1.6, 7.46, 1.06], [3.72, 0.28, 2.74], [1.33, 5.87, 2.68]]}}, "density": {"method": "It's an input.", "g_per_cm3": 2.47}, "pressure": {"method": "The static pressure at that density, in r²SCAN+rVV10 by our DFT code.", "known_error": "It was within 1.5 GPa of VASP's in 19 films. It depends on the quench, and isn't a prediction of a deposited film's stress.", "caution": "Some of these results are doubtful; see the notes after them.", "gpa": 15.1, "notes_on_the_results": {"caution": ["At this density the quenched network is strongly compressed, so the values below aren't those of a film that is free of stress."]}}, "thermal_conductivity": {"method": "Calculated by the harmonic theory of Allen and Feldman, in r²SCAN+rVV10 without spin, by our plane-wave PAW DFT code. That relaxed the cell's atoms again at its volume, to 0.003 eV/Å, and found its force constants by perturbation theory, at 500 eV and the k-point (¼, ¼, ¼). They were interpolated to 4×4×4 wavevectors. The long-ranged forces of the Born charges are left out in this cell, where the filled and empty levels at that k-point, which may be a defect's, lie within 0.5 eV, and the levels there are smeared by 0.05 eV. A mode's diffusivity sums its couplings to the others by the heat flux, and we gave that sum's delta function a Gaussian's standard deviation of 2.5 meV, which is four spacings of the lower half of the modes. The modes have Bose–Einstein statistics, and the structure is frozen at every temperature. Anharmonicity, the long free paths of sound waves, any electrons' heat and a film's interfaces are left out.", "known_error": "It failed its check, and can read far too low. For 17 films of silicon nitride, silicon and carbon at room temperature, it gave a median 0.7 of the measured value, and 0.4 to 1.0 for eight in ten. It told them apart no better than one constant does. Hydrogenated silicon came out at a third of the measured value, and a bulk diamond-like carbon at under a tenth. Three carbon films read 0.8 to 1.5 at room temperature, and 0.4 to 0.9 at 100 K.", "cautions": ["Some of these results are doubtful; see the notes after them."], "at_300_k_w_per_m_k": 1.15, "along_x_y_and_z_at_300_k_w_per_m_k": [1.18, 1.03, 1.25], "by_temperature_w_per_m_k": {"100 K": 0.382, "150 K": 0.628, "200 K": 0.838, "250 K": 1.01, "300 K": 1.15, "400 K": 1.36, "500 K": 1.49, "600 K": 1.59}, "notes_on_the_results": {"cautions": ["In this cell, halving or doubling the Gaussian changes the value at 100 K by 15%."]}}, "notes_on_the_results": {"remarks": ["1 of the 6 melts ended with crystallites or stacked layers, and is left out."]}, "run_times": ["r²SCAN+rVV10 relaxation, perturbation theory and Allen–Feldman sums in our DFT code (131 atoms): 510 s on 16 vCPUs (AMD EPYC)."]}